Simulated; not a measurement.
{"formula": "W2RhB2", "space_group": "Immm", "property": "orbital make-up of the electronic states", "method": {"name": "r²SCAN, with Löwdin's projections of the states", "program": "our DFT code", "known_error": "In our tests on 61 crystals, our DFT code and VASP agreed within 0.05 eV on a centre and 1 point on a share nine times in ten, but another choice of orbitals often changes a share by 10 to 60% of itself, and typically moves a centre by 0.1 eV, or by 0.3 for an early metal's d and 0.7 for a metal's p."}, "notes": ["Our DFT code projects the states on free atoms' orbitals, made orthogonal by Löwdin's method, and our own script averages over energy, so counts and shares are approximate.", "A shell's centre is the mean energy of the middle 80% of its filled states, over all its element's atoms, and its marks are the means around their 10% and 90% points. Its count includes its share of the bonds, so a formally empty shell has one too.", "Energies are from the Fermi level, and states are counted down to −12 eV, or −17 for W 5d and B 2p. A shell may have gaps between its marks, so its centre is a mean and needn't be a level. Weight in a distant band can pull a mark far out, and the centre too.", "Densities of states are of both spins, and are converged to about 5%, except beside narrow peaks and in dips. Those at the Fermi level are averaged over about 0.1 eV, so beside a steep edge they take in its tail.", "The rest of the states lies in shells that aren't named, such as most elements' outer s, or in no orbital, as between the atoms. Most metals' empty p shells aren't projected on, so their neighbours' counts and shares take in part of that weight.", "These states are calculated without spin–orbit coupling, which would split W 5d."], "values": {"filled_shells": {"W 5d": {"electrons_per_atom": 4.9, "centre_eV": -3.68, "lower_mark_eV": -7.7, "upper_mark_eV": -0.9}, "Rh 4d": {"electrons_per_atom": 8.1, "centre_eV": -4.07, "lower_mark_eV": -6.9, "upper_mark_eV": -1.1}, "B 2p": {"electrons_per_atom": 2.6, "centre_eV": -5.35, "lower_mark_eV": -8.9, "upper_mark_eV": -2.0}}, "states_at_the_fermi_level_per_eV_per_atom": 0.33, "mean_states_per_eV_per_atom_in_ranges_from_the_fermi_level": {"−1.5 to 0 eV": 0.45, "−0.3 to 0 eV": 0.34, "0 to 0.3 eV": 0.32, "0 to 1.5 eV": 0.38}, "shares_at_the_fermi_level_percent": {"W 5d": 57, "Rh 4d": 29, "B 2p": 9, "the rest": 5}, "states_at_the_fermi_level_per_eV_per_atom_of_its_element": {"W 5d": 0.47, "Rh 4d": 0.49, "B 2p": 0.072}}, "structure": {"cell": {"a": 3.215, "b": 4.737, "c": 7.307}, "sites": [["W", "4i", 0, 0, 0.3052], ["Rh", "2b", 0, 0.5, 0.5], ["B", "4g", 0, 0.3115, 0]], "relaxed_in": "r²SCAN", "starting_structure": "a calculated one from the Alexandria database"}, "ground_state": {"method": "r²SCAN", "program": "our DFT code", "energy_above_hull_meV_per_atom": 10, "magnetic_order": "none"}, "notes_on_the_results": {"notes": ["Within 1.5 eV of the Fermi level the density of states, per eV and atom and averaged over about 0.1 eV, is highest (0.65) at the lower end of that range. Within 1.5 eV of the Fermi level it is lowest (0.30) at +0.25 eV."]}, "run_times": {"this_property": ["Our DFT code, r²SCAN single point with density of states (5 atoms, 13×13×13 k-mesh, 25×25×25 k-mesh for the density of states): 20 s on 16 vCPUs (AMD EPYC)."]}}